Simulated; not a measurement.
{"formula": "CaS", "space_group": "Fm-3m", "property": "relaxed structure and ground state", "method": {"name": "PBE0", "program": "dft", "in_general": "The crystal is relaxed with density functional theory in a plane-wave PAW code, using PBE0, a hybrid functional with a quarter of exact exchange, with spin. DFT starts from a learned potential's guess (PET-MAD or PET-OMat) where that lies near the starting structure, and from the starting structure too where the guess goes far. A few collinear magnetic orders are tried wherever a moment survives, and the relaxation keeps the starting symmetry unless such an order lowers it. All this is at 0 K, for perfectly ordered crystals, without zero-point energy, spin–orbit coupling, a Hubbard U or long-range dispersion forces. Here r²SCAN relaxes each crystal first and searches its magnetic orders. PBE0 then relaxes it again on a coarser k-mesh, and its energy is corrected to the usual mesh by the change that r²SCAN shows between the two. In HSE06, where we tested it, that leaves an error of about 2 meV per atom in an insulator, and up to 20 in a metal. Where both functionals give a crystal no moments and a gap of over 0.15 eV, and r²SCAN shows that the coarser mesh displaces its structure, that is corrected in the same way."}, "values": {"volume_Å3_per_atom": 23.1, "density_g_per_cm3": 2.59, "formation_energy_eV_per_atom": -2.351, "band_gap_eV": 4.11, "least_direct_gap_eV": 5.04, "magnetic_order": "none"}, "structure": {"cell": {"a": 5.696}, "sites": [["Ca", "4a", 0, 0, 0], ["S", "4b", 0.5, 0.5, 0.5]], "relaxed_in": "PBE0", "starting_structure": "a measured one from the Crystallography Open Database", "before_relaxation": {"space_group": "Fm-3m", "cell": {"a": 5.69}, "sites": [["Ca", "4a", 0, 0, 0], ["S", "4b", 0.5, 0.5, 0.5]]}}, "measured": ["Measured at an unlisted temperature: a = 5.690 Å (Wyckoff, Crystal Structures, volume 1, 1963; COD 9008606). The relaxed volume is 0.3% larger."], "notes_on_the_results": {"notes": ["Relaxed CaS: space group Fm-3m, 2 atoms in the primitive cell, 23.10 Å³ per atom, 2.59 g/cm³", "Neighbours: Ca has 6 S at 2.85 Å [CaS₆ octahedron]. S has 6 Ca at 2.85 Å.", "Formation energy: −2.351 eV per atom, from fcc Ca (space group Fm-3m) and orthorhombic S₈ (space group Fddd).", "Magnetism: no moments.", "r²SCAN had relaxed the crystal to 23.10 Å³ per atom.", "Band gap (PBE0): 4.11 eV, indirect, from Γ to X. The least direct gap is 5.04 eV, at X. On this structure r²SCAN's gap is 2.80 eV, and its least direct gap is 3.63 eV."]}, "run_times": {"this_calculation": ["r²SCAN single point, 3 runs (2 atoms): from 1 s (9×9×9 k-mesh) to 2 s (6×6×6 k-mesh, spin-polarised) on 4 vCPUs, summing to 4 s.", "r²SCAN relaxation (2 atoms, 6×6×6 k-mesh, 4 steps): 2 s on 4 vCPUs (Intel Xeon 6975P-C).", "PBE0 relaxation (2 atoms, 5×5×5 k-mesh, 2 steps): 11 s on 16 vCPUs (Intel Xeon).", "r²SCAN single point with band energies, 2 runs (2 atoms, 6×6×6 k-mesh): 1 s (bands at 52 k-points) and 2 s (bands at 5 k-points) on 4 vCPUs (Intel Xeon).", "PBE0 single point (2 atoms, 6×6×6 k-mesh): 5 s on 16 vCPUs (AMD EPYC).", "Together these used 4.9 vCPU-minutes."]}}